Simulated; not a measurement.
{"formula": "AgC2O2", "space_group": "P2_1/c", "property": "band gap under pressure", "method": {"name": "r²SCAN+rVV10, from cells of slightly less and more volume with the shape and atoms relaxed, at 0 K", "program": "dft", "known_error": "In our tests of r²SCAN on nine mostly stiff crystals without moments, the gap's dE/d ln V was on average 1.0 eV from the measured one and its dE/dP 7 meV per GPa, though a soft crystal's error per GPa can be many times that."}, "notes": ["The remaining notes are on the crystal's structure and ground state.", "r²SCAN+rVV10 puts Cu's and Ag's filled d levels too high, so such a compound's gap is typically 0.8 to 1.5 eV too narrow, and can close."], "caution": "Some of these results are doubtful; see the notes after them.", "values": {"gap_slope_with_pressure_meV_per_GPa": -3.4, "gap_slope_with_log_volume_eV": 0.14, "least_direct_gap_slope_with_log_volume_eV": -3.12, "hydrostatic_bulk_modulus_GPa": 41.5}, "structure": {"cell": {"a": 3.283, "b": 6.534, "c": 11.193, "beta": 79.29}, "sites": [["Ag", "4e", 0.387, 0.0198, 0.3356], ["C", "4e", 0.0158, 0.5457, 0.5875], ["C", "4e", 0.1143, 0.1426, 0.0172], ["O", "4e", 0.0271, 0.6148, 0.6916], ["O", "4e", 0.2539, 0.1824, 0.53]], "relaxed_in": "r²SCAN+rVV10", "starting_structure": "a calculated one from the Materials Cloud three-dimensional crystals database, as copied in the data set Massive Atomic Diversity"}, "ground_state": {"method": "r²SCAN+rVV10", "program": "dft", "energy_above_hull_meV_per_atom": 432, "band_gap_eV": 1.57, "magnetic_order": "none"}, "notes_on_the_results": {"notes": ["With 2% less and more volume (steps of 0.02 in ln V), and the shape and atoms relaxed, the pressure changes by +0.88 and −0.78 GPa, which is a bulk modulus of 41.5 GPa. Each 1% of volume changes a by 0.47%, b by 0.32% and c by 0.16%, and the angles too.", "The r²SCAN+rVV10 gap changes by −5 meV when squeezed and by 0 meV when stretched, so dE/d ln V is 0.14 eV and dE/dP is −3.4 meV per GPa. The two sides differ, so that slope is rough.", "The least direct gap changes by +61 meV when squeezed and by −64 meV when stretched, so its dE/d ln V is −3.12 eV and its dE/dP is 75.1 meV per GPa.", "A slope of under 1 eV in the volume is within the method's error, so even its sign is unsure.", "The remaining notes are on the crystal's structure and ground state.", "The crystal's relaxation moved far from the starting structure.", "The crystal's strongest bonds, judged by their lengths, formed layers before its relaxation, and now form a three-dimensional network.", "Another structure of this formula, one from the Materials Project in space group C2/c, lies 8 meV per atom below the crystal."]}, "run_times": {"this_property": ["r²SCAN+rVV10 relaxation in a fixed cell, 9 runs (20 atoms, 180 k-points): from 14 s (2 steps) to 33 s (8 steps) on 16 vCPUs (AMD EPYC), summing to 3.5 min.", "r²SCAN+rVV10 single point with band energies, 3 runs (20 atoms, 42 k-points): from 7 s (bands at 56 k-points) to 8 s (bands at 46 k-points) on 16 vCPUs (AMD EPYC), summing to 23 s.", "Together these used 62 vCPU-minutes."]}}